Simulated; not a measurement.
{"material": "amorphous SiO₂/largely crystalline HfO₂ with an oxide layer of C, at 10.9×10¹⁴ cations/cm²", "family": "thinner and thicker dipole layers between amorphous silica and largely crystalline hafnia", "design": {"dopant": "C", "codopant": null, "share": 50, "cations": 12}, "added_cations_1e14_per_cm2": {"C": 10.88}, "method": "Learned potentials made this structure. NEP89 quenched the two films, and PET-MAD relaxed them, and then, with every mass set to 25 u, melted the middle of the stack at 5000 K, held it at 3200 K for 4.5 ps, cooled it to 1400 K in 9 ps and then to 100 K, and relaxed it. r²SCAN at 500 eV (PAW, Γ point, dipole correction) then relaxed it for up to 12 steps, towards 0.12 eV/Å. Atoms tagged 0 stayed where the potentials put them, and those tagged 2 moved as one body. The undoped stacks' and crystalline oxides' values were calculated beforehand in the DFT code, with the same PAW files. A threshold shift is the vacuum step of a blank, which is the same stack with a layer of HfO₂, less this stack's. In trials with C alone, at eight cations a cell, no chain of bonds joined the silica to the hafnia in 12 of 16 cells. The shift of such a cell is that of two separate faces with the oxide between them, and not of a bonded gate stack. About half of the carbon was free CO₂. The blank's layer has as many cations as this one. What HSE06 adds to the blank is taken from a blank with eight. No cell was tested for whether bonds still join the silica to the hafnia.", "check_against_measurements": "At this dose the method failed its check. With La, Al and Y, mean shifts from the blank were 0.37 V off, where predicting no shift gives 0.29, though the three came out in the measured order. From the stack with no layer, which wasn't the check's zero, they were 0.20 V off. The measured values were interpolated or scaled from other doses, and the other elements and quantities are unchecked at this one. No measured shift was compared for C.", "limits": "There is no silicon channel, gate metal or fixed charge, and the layer was put at the interface by hand. The potentials have no explicit long-range electrostatics. PET-MAD's energies favour large dipoles more than r²SCAN's do, so it probably exaggerates differences between layers. The slab's free faces can set its gap. The melt's height is fixed by an assumed volume for each oxide, which the added thickness mostly repeats.", "note": "This is one small glass. Its step scatters from glass to glass by 0.6 to 1.2 V, depending on the layer, so only the mean of many is a prediction. A state's shares are as the DFT code divides it among the atoms, and another division would give other shares.", "zero_of_the_shifts": "The blank only adds HfO₂ to HfO₂, which should shift nothing, yet its vacuum step lies 0.41 ± 0.05 V from that of the stack with no layer, for an unknown cause. So the zero of these shifts is unsure by about that much, and those from the blank were mostly more negative than the measured ones.", "r2SCAN": {"vacuum_step_hafnia_less_silica_eV": 1.111, "slab_gap_eV": 2.452, "highest_filled_state_shares": {"O": 0.95, "Si": 0.0, "Hf": 0.05, "C": 0.0}, "lowest_empty_state_shares": {"O": 0.92, "Si": 0.08, "Hf": 0.0, "C": 0.0}, "threshold_shift_V": -2.866, "largest_force_left_eV_per_angstrom": 1.86, "dopants": {"C": {"effective_coordination_number": 2.04, "oxygen_bond_angstrom": 1.177, "share_of_its_oxygens_on_Si": 0.08, "share_of_its_oxygens_on_Hf": 0.24}}, "Si_O_Si_bridges": 46, "oxygens_on_one_Si": 4, "O_O_bonds": 1}, "structure_from_the_learned_potentials": {"cell_angstrom": [10.5, 10.5, 32.0], "elements": "O Si O Si O O O O O O Si O Si O O O O Si O Si O O O Si O O Si O O O O Si Si Si O O Si O Si O O O O O O O Si Si Si O Si O Si Si O Si O O O O Si O Si Si O O O O O O Si O O Hf O O Hf Hf Hf Hf O Hf O O Hf O Hf Hf Hf Hf O Hf O O O Hf O O Hf Hf O O O O O O O O O O O Hf Hf O O O O O Hf O Hf Hf O Hf Hf O O O Hf O O O O O O O Hf O O O O O O O O O O C O O O C C C O O O O O C O O O O C O C C C O O C O C O O O O O C", "tags": "011100111010010010100100011001100000111000110001110100000111101111111011211212222112122221111221122112222122121211212221211211122221121111121211111111111111111111111111111111111111", "positions_angstrom": [[3.092, 1.121, 7.48], [0.978, 9.78, 12.797], [5.513, 5.863, 9.399], [6.47, 10.257, 10.459], [2.183, 6.984, 5.688], [3.866, 6.94, 7.729], [1.622, 2.353, 9.348], [10.212, 7.872, 10.137], [3.344, 1.635, 11.141], [9.058, 6.115, 8.398], [3.286, 0.054, 10.839], [5.565, 9.463, 7.321], [1.804, 0.98, 8.445], [10.333, 5.307, 10.284], [3.583, 2.873, 5.666], [0.832, 9.074, 6.327], [2.744, 0.32, 16.126], [8.568, 6.41, 6.887], [2.319, 10.331, 9.519], [7.041, 9.083, 7.883], [3.903, 4.361, 7.963], [1.028, 8.277, 13.386], [1.005, 6.893, 8.0], [4.42, 4.039, 6.448], [9.868, 6.897, 5.998], [9.103, 2.355, 10.246], [8.758, 10.438, 12.565], [9.535, 0.22, 5.319], [8.294, 2.97, 7.948], [5.742, 1.85, 15.241], [4.853, 10.082, 10.74], [8.001, 0.454, 5.852], [0.483, 0.132, 6.054], [3.167, 1.306, 5.875], [6.786, 10.088, 5.114], [8.024, 4.979, 6.265], [3.302, 5.318, 11.537], [9.282, 3.987, 12.29], [9.242, 5.406, 11.536], [7.524, 7.674, 7.129], [7.779, 2.079, 5.673], [0.487, 0.898, 7.5], [6.962, 9.04, 9.487], [10.032, 6.393, 12.566], [7.997, 10.326, 7.381], [5.934, 3.531, 6.655], [3.774, 6.914, 6.085], [7.709, 2.534, 9.455], [2.03, 2.55, 10.914], [2.422, 9.987, 12.109], [7.532, 3.424, 6.597], [4.938, 5.141, 11.733], [3.947, 5.738, 8.836], [5.308, 9.598, 5.724], [4.627, 8.132, 5.373], [0.841, 7.464, 6.476], [4.285, 0.281, 5.307], [6.839, 1.155, 9.691], [7.373, 10.052, 11.822], [1.052, 7.681, 10.76], [9.637, 2.515, 11.759], [4.343, 5.45, 5.621], [10.407, 6.524, 9.174], [6.242, 5.126, 10.65], [6.729, 3.658, 10.126], [2.412, 6.275, 12.512], [2.519, 3.933, 11.539], [2.97, 5.912, 10.058], [8.797, 1.541, 12.723], [1.712, 0.873, 5.242], [0.991, 7.066, 12.339], [8.02, 2.003, 15.643], [3.766, 3.102, 24.879], [6.682, 8.223, 21.491], [3.801, 0.666, 18.161], [8.966, 8.348, 26.834], [1.344, 8.361, 21.586], [10.263, 3.097, 26.462], [2.352, 8.35, 25.361], [5.015, 3.098, 26.464], [6.487, 10.098, 25.072], [6.669, 1.473, 21.506], [2.621, 10.111, 21.281], [9.016, 6.597, 24.876], [9.256, 10.094, 22.757], [8.966, 1.35, 26.834], [10.263, 6.597, 26.462], [10.264, 10.096, 26.463], [7.6, 1.348, 25.358], [1.356, 4.86, 21.618], [2.621, 8.368, 23.218], [4.033, 3.094, 22.722], [7.928, 3.109, 21.237], [9.015, 10.096, 24.877], [3.717, 8.35, 26.837], [6.606, 4.848, 21.582], [2.612, 1.339, 23.218], [3.717, 4.854, 26.838], [2.351, 4.851, 25.362], [4.041, 6.606, 22.723], [5.444, 3.154, 21.188], [0.907, 4.848, 26.884], [3.717, 1.351, 26.837], [8.967, 4.849, 26.835], [1.238, 6.6, 25.073], [0.202, 6.6, 21.203], [9.017, 3.098, 24.876], [6.16, 8.347, 26.882], [10.403, 1.354, 23.014], [6.488, 3.097, 25.073], [7.879, 1.413, 23.209], [5.014, 10.097, 26.463], [1.333, 1.344, 21.58], [7.878, 8.282, 23.214], [6.159, 1.347, 26.885], [7.926, 6.598, 21.253], [1.238, 3.098, 25.075], [1.238, 10.1, 25.074], [7.601, 4.848, 25.358], [5.154, 8.421, 22.849], [2.35, 1.349, 25.362], [9.292, 6.604, 22.745], [10.407, 8.344, 23.025], [7.6, 8.348, 25.359], [3.97, 10.112, 22.742], [10.4, 4.855, 23.041], [5.154, 1.302, 22.894], [3.766, 10.099, 24.878], [5.014, 6.597, 26.462], [6.487, 6.597, 25.072], [3.766, 6.6, 24.878], [7.862, 4.846, 23.201], [0.149, 10.093, 21.226], [0.909, 8.348, 26.886], [5.142, 4.846, 23.024], [5.311, 10.193, 20.903], [9.285, 3.104, 22.742], [2.623, 4.849, 23.213], [0.192, 3.12, 21.213], [0.909, 1.347, 26.886], [6.92, 4.936, 19.253], [6.159, 4.846, 26.884], [5.448, 6.541, 21.198], [2.283, 3.368, 15.344], [7.783, 10.088, 21.415], [7.663, 5.787, 11.205], [0.498, 7.29, 17.415], [9.993, 10.236, 14.878], [9.899, 2.799, 18.104], [3.848, 8.108, 16.552], [7.751, 5.582, 14.522], [7.419, 8.748, 16.669], [1.948, 4.736, 19.207], [0.158, 2.104, 18.612], [10.15, 9.972, 11.843], [6.842, 4.178, 17.073], [9.684, 5.033, 15.678], [2.658, 6.617, 21.289], [0.717, 2.161, 11.797], [3.284, 0.493, 17.133], [8.905, 9.874, 14.126], [2.225, 5.683, 15.454], [0.572, 0.152, 14.159], [6.49, 0.744, 19.379], [6.882, 1.918, 15.446], [6.784, 9.681, 16.411], [6.875, 4.55, 18.158], [6.044, 10.136, 19.769], [0.972, 7.873, 18.281], [2.647, 3.079, 21.282], [4.878, 6.339, 17.636], [2.248, 4.525, 15.389], [6.353, 8.968, 19.392], [8.719, 5.309, 15.098], [0.958, 1.416, 19.119], [1.471, 8.45, 19.168], [8.015, 7.782, 16.913], [2.425, 4.568, 18.21], [9.983, 10.183, 16.067], [4.367, 7.224, 17.087]]}, "structure_after_r2SCAN": {"cell_angstrom": [10.5, 10.5, 32.0], "elements": "O Si O Si O O O O O O Si O Si O O O O Si O Si O O O Si O O Si O O O O Si Si Si O O Si O Si O O O O O O O Si Si Si O Si O Si Si O Si O O O O Si O Si Si O O O O O O Si O O Hf O O Hf Hf Hf Hf O Hf O O Hf O Hf Hf Hf Hf O Hf O O O Hf O O Hf Hf O O O O O O O O O O O Hf Hf O O O O O Hf O Hf Hf O Hf Hf O O O Hf O O O O O O O Hf O O O O O O O O O O C O O O C C C O O O O O C O O O O C O C C C O O C O C O O O O O C", "tags": "011100111010010010100100011001100000111000110001110100000111101111111011211212222112122221111221122112222122121211212221211211122221121111121211111111111111111111111111111111111111", "positions_angstrom": [[3.092, 1.121, 7.48], [0.947, 9.727, 12.813], [5.524, 5.848, 9.381], [6.44, 10.237, 10.455], [2.183, 6.984, 5.688], [3.866, 6.94, 7.729], [1.617, 2.346, 9.344], [10.208, 7.837, 10.145], [3.314, 1.598, 11.162], [9.058, 6.115, 8.398], [3.257, 0.021, 10.847], [5.565, 9.463, 7.321], [1.804, 0.98, 8.445], [10.334, 5.262, 10.258], [3.583, 2.873, 5.666], [0.832, 9.074, 6.327], [3.465, 1.002, 14.774], [8.568, 6.41, 6.887], [2.306, 10.323, 9.51], [7.041, 9.083, 7.883], [3.903, 4.361, 7.963], [1.011, 8.219, 13.391], [1.005, 6.893, 8.0], [4.42, 4.039, 6.448], [9.868, 6.897, 5.998], [9.077, 2.284, 10.241], [8.721, 10.389, 12.571], [9.535, 0.22, 5.319], [8.294, 2.97, 7.948], [6.192, 2.565, 14.725], [4.825, 10.046, 10.728], [8.001, 0.454, 5.852], [0.483, 0.132, 6.054], [3.167, 1.306, 5.875], [6.786, 10.088, 5.114], [8.024, 4.979, 6.265], [3.299, 5.286, 11.539], [9.244, 3.941, 12.254], [9.233, 5.36, 11.509], [7.524, 7.674, 7.129], [7.779, 2.079, 5.673], [0.487, 0.898, 7.5], [6.953, 9.026, 9.482], [10.029, 6.34, 12.536], [7.997, 10.326, 7.381], [5.934, 3.531, 6.655], [3.774, 6.914, 6.085], [7.695, 2.5, 9.443], [2.003, 2.51, 10.919], [2.378, 9.935, 12.094], [7.532, 3.424, 6.597], [4.932, 5.087, 11.711], [3.947, 5.738, 8.836], [5.308, 9.598, 5.724], [4.627, 8.132, 5.373], [0.841, 7.464, 6.476], [4.285, 0.281, 5.307], [6.798, 1.134, 9.673], [7.335, 10.028, 11.815], [1.05, 7.636, 10.766], [9.609, 2.463, 11.754], [4.343, 5.45, 5.621], [10.414, 6.498, 9.172], [6.234, 5.096, 10.636], [6.724, 3.635, 10.1], [2.404, 6.222, 12.538], [2.479, 3.929, 11.446], [3.013, 5.97, 10.081], [8.775, 1.493, 12.725], [1.712, 0.873, 5.242], [0.987, 7.012, 12.343], [8.368, 2.798, 15.493], [3.7, 3.8, 25.043], [6.601, 8.91, 21.644], [3.979, 1.951, 16.865], [8.9, 9.046, 26.998], [1.245, 9.06, 21.779], [10.197, 3.795, 26.626], [2.286, 9.047, 25.525], [4.949, 3.795, 26.628], [6.421, 10.795, 25.236], [6.572, 2.17, 21.662], [2.524, 10.796, 21.45], [8.949, 7.294, 25.04], [9.153, 10.794, 22.918], [8.9, 2.048, 26.998], [10.197, 7.294, 26.626], [10.198, 10.794, 26.627], [7.534, 2.045, 25.522], [1.271, 5.556, 21.791], [2.553, 9.057, 23.374], [3.954, 3.794, 22.892], [7.833, 3.804, 21.398], [8.949, 10.794, 25.041], [3.651, 9.048, 27.001], [6.516, 5.542, 21.746], [2.546, 2.038, 23.376], [3.651, 5.552, 27.002], [2.285, 5.548, 25.526], [3.957, 7.304, 22.88], [5.346, 3.851, 21.354], [0.841, 5.545, 27.048], [3.651, 2.048, 27.0], [8.901, 5.547, 26.999], [1.172, 7.297, 25.237], [0.105, 7.291, 21.363], [8.951, 3.796, 25.04], [6.094, 9.044, 27.046], [10.327, 2.054, 23.192], [6.422, 3.795, 25.237], [7.806, 2.1, 23.352], [4.948, 10.794, 26.627], [1.246, 2.034, 21.778], [7.804, 8.98, 23.356], [6.093, 2.045, 27.049], [7.838, 7.287, 21.396], [1.172, 3.796, 25.239], [1.172, 10.797, 25.238], [7.535, 5.545, 25.522], [5.08, 9.125, 22.99], [2.284, 2.047, 25.526], [9.199, 7.291, 22.905], [10.328, 9.038, 23.199], [7.534, 9.046, 25.523], [3.89, 10.809, 22.913], [10.329, 5.546, 23.199], [5.082, 1.996, 23.064], [3.7, 10.796, 25.042], [4.948, 7.294, 26.626], [6.421, 7.295, 25.236], [3.7, 7.298, 25.042], [7.794, 5.547, 23.353], [0.048, 10.795, 21.402], [0.843, 9.046, 27.05], [5.073, 5.548, 23.192], [5.191, 10.925, 21.049], [9.197, 3.799, 22.903], [2.558, 5.551, 23.361], [0.101, 3.803, 21.361], [0.843, 2.045, 27.05], [6.768, 5.52, 19.33], [6.093, 5.544, 27.048], [5.356, 7.235, 21.35], [2.604, 4.416, 15.158], [7.687, 10.786, 21.553], [7.656, 5.756, 11.186], [0.088, 7.453, 18.003], [9.939, 10.211, 14.885], [9.595, 3.153, 18.391], [3.646, 9.343, 17.72], [7.922, 5.851, 14.588], [7.264, 9.263, 16.831], [1.907, 5.215, 19.368], [-0.007, 2.614, 18.865], [10.116, 9.912, 11.858], [6.484, 4.878, 17.121], [9.947, 5.57, 15.675], [2.565, 7.316, 21.438], [0.69, 2.125, 11.795], [3.726, 1.486, 15.822], [8.856, 9.83, 14.126], [2.632, 6.61, 15.886], [0.541, 0.084, 14.173], [6.317, 1.484, 19.49], [7.277, 2.677, 15.112], [6.761, 10.25, 16.475], [6.617, 5.186, 18.227], [5.912, 10.873, 19.921], [0.574, 8.234, 18.689], [2.56, 3.773, 21.448], [4.745, 7.33, 18.017], [2.618, 5.511, 15.53], [6.24, 9.703, 19.548], [8.932, 5.708, 15.136], [0.932, 2.061, 19.295], [1.08, 9.066, 19.345], [7.748, 8.26, 17.167], [2.354, 4.857, 18.401], [9.901, 10.226, 16.073], [4.206, 8.346, 17.883]]}, "run_times": ["melt and quench of 2 cells with the learned potential PET-MAD, 64 runs (180 atoms): 2,877 to 6,051 s each on 4 vCPUs (AMD EPYC, Intel Xeon).", "r²SCAN relaxation, 117 runs (180 atoms): 285 to 1,718 s each on 16 vCPUs (AMD EPYC, Intel Xeon).", "HSE06 single point, 3 runs (180 atoms): 545 to 676 s each on 16 vCPUs (AMD EPYC).", "r²SCAN relaxation, 4 runs (180 atoms): 902 to 1,943 s each on 16 vCPUs (AMD EPYC, Intel Xeon)."]}